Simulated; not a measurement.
{"formula": "BaIr2GaB", "space_group": "I4mm", "property": "electric field gradients and quadrupole couplings", "method": {"name": "r²SCAN", "program": "dft", "known_error": "These runs use's own PAW data, which differ from the ground state's."}, "notes": ["The gradients are for atoms at rest. Vzz is the tensor's principal value of largest size. A coupling is the size of eQVzz/h, for the isotope's tabulated quadrupole moment Q (Stone, IAEA, INDC(NDS)-0833, 2021).", "Spin–orbit coupling is left out, which can move the gradients at and beside Ir. In our tests it moved some heavy elements' by next to nothing, and Bi's in Bi₂Se₃ by over half."], "caution": "Some of these results are doubtful; see the notes after them.", "values": {"sites": {"Ba": {"Vzz_1e21_V_per_m2": -16.9, "asymmetry": 0.0, "isotope": "137Ba", "quadrupole_coupling_size_MHz": 96.5, "highest_NQR_line_MHz": 48.3}, "Ir": {"Vzz_1e21_V_per_m2": 40.4, "asymmetry": 0.31, "Vzz_axis": "along c", "isotope": "191Ir", "quadrupole_coupling_size_MHz": 798, "highest_NQR_line_MHz": 405}, "Ga": {"Vzz_1e21_V_per_m2": -4.0, "asymmetry": 0.0, "isotope": "69Ga", "quadrupole_coupling_size_MHz": 16.5, "highest_NQR_line_MHz": 8.27}, "B": {"Vzz_1e21_V_per_m2": 2.22, "asymmetry": 0.0, "isotope": "11B", "quadrupole_coupling_size_MHz": 2.18, "highest_NQR_line_MHz": 1.09}}}, "structure": {"cell": {"a": 4.082, "c": 11.988}, "sites": [["Ba", "2a", 0, 0, 0], ["Ir", "4b", 0, 0.5, 0.2221], ["Ga", "2a", 0, 0, 0.3389], ["B", "2a", 0, 0, 0.6812]], "relaxed_in": "r²SCAN", "starting_structure": "a calculated one from the Open Quantum Materials Database"}, "ground_state": {"method": "r²SCAN", "program": "dft", "energy_above_hull_meV_per_atom": 28, "magnetic_order": "none"}, "notes_on_the_results": {"notes": ["By Löwdin's projections in the DFT code, Ir's d orbitals hold 7.96 electrons, and dxy + dx²−y² − (dxz + dyz)/2 − dz² is −0.29, with z along the axis of Vzz. These counts move charge from anions to cations, so they compare only between sites with like neighbours, and to about 0.03 electron. A positive imbalance makes Vzz more positive, but uneven p orbitals, which aren't counted, often outweigh it.", "The gradient at Ir is less sure than the known error says.", "At Ba, Ga and B, a coarser mesh of k-points may change the gradient by up to a quarter, or by 0.04 × 10²¹ V/m² where it is small."]}, "run_times": {"this_property": ["r²SCAN single point with electric field gradients (5 atoms, 4,000 k-points): 1.9 min on 4 vCPUs (Intel Xeon).", "r²SCAN single point with electric field gradients on a coarser k-mesh as a check (5 atoms, 1,944 k-points): 37 s on 4 vCPUs (Intel Xeon).", "r²SCAN single point (5 atoms, 864 k-points): 17 s on 4 vCPUs (AMD EPYC).", "Together these used 11 vCPU-minutes."]}}